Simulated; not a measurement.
{"formula": "CaP", "space_group": "P-6m2", "property": "second-order optical susceptibility", "method": {"name": "r²SCAN perturbation theory to third order, for the electrons at low frequency with the ions held", "program": "The DFT code, with our own scripts for the figures over directions", "known_error": "In our tests on CdTe, ZnGeP₂, GaAs and ZnO, whose gaps in r²SCAN are under 1.5 eV, the largest entries were 1.2, 1.2, 1.35 and 3.2 times those measured with infrared light (ZnO's by Zu et al., arXiv:2304.14532), and a smaller entry was far rougher."}, "notes": ["The response has local fields but no excitons, and keeps r²SCAN's own gap, which is about 0.6 eV on its k-mesh, though a mesh can miss the band edges.", "d is half of χ⁽²⁾, in Voigt's notation with x along a and z along c. Symmetry, and Kleinman's at low frequency, gives the entries that aren't listed, and all change sign in the inverted crystal.", "A powder's d is Kurtz and Perry's root mean square over orientations, which ignores phase matching. The largest d is a size, without its sign.", "Miller's ratio is the powder's d over the cube of the mean linear susceptibility.", "A direction in square brackets is a lattice vector's."], "values": {"powder_d_pm_per_V": 6.73, "largest_d_with_pump_and_harmonic_polarised_alike_pm_per_V": 9.76, "light_polarised_for_that_d": "along [1 −1 0]", "d_pm_per_V": {"d22": -9.76}, "refractive_indices_for_light_polarised": {"across c": 2.438, "along c": 3.27}, "miller_ratio_pm_per_V": 0.024}, "structure": {"cell": {"a": 4.469, "c": 5.609}, "sites": [["Ca", "1a", 0, 0, 0], ["Ca", "1d", "1/3", "2/3", 0.5], ["P", "2i", "2/3", "1/3", 0.2093]], "relaxed_in": "r²SCAN", "starting_structure": "a calculated one from the Alexandria database"}, "ground_state": {"method": "r²SCAN", "program": "dft", "energy_above_hull_meV_per_atom": 42, "magnetic_order": "none"}, "notes_on_the_results": {"notes": ["The remaining notes are on the crystal's structure and ground state.", "The crystal lies 42 meV per atom above another structure of this formula, one from the Materials Project in space group P-62m.", "At its size, the gap in r²SCAN is typically 20 to 40% too narrow, by our tests, and can be under half the real one."]}, "run_times": {"this_property": ["r²SCAN DFPT Raman tensors and χ⁽²⁾ with their ground state (4 atoms, 100 k-points, 1,440-point k-mesh for the density and further k-points of its own for the field's response): 2.4 min on 16 vCPUs (Intel Xeon)."]}}